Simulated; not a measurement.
{"formula": "La8Ru3Rh", "space_group": "Cm", "property": "orbital make-up of the electronic states", "method": {"name": "r²SCAN, with Löwdin's projections of the states", "program": "our DFT code", "known_error": "In our tests on 61 crystals, our DFT code and VASP agreed within 0.05 eV on a centre and 1 point on a share nine times in ten, but another choice of orbitals often changes a share by 10 to 60% of itself, and typically moves a centre by 0.1 eV, or by 0.3 for an early metal's d and 0.7 for a metal's p."}, "notes": ["Our DFT code projects the states on free atoms' orbitals, made orthogonal by Löwdin's method, and our own script averages over energy, so counts and shares are approximate.", "A shell's centre is the mean energy of the middle 80% of its filled states, over all its element's atoms, and its marks are the means around their 10% and 90% points. Its count includes its share of the bonds, so a formally empty shell has one too.", "Energies are from the Fermi level, and states are counted down to −12 eV, or −17 for La 5d. A shell may have gaps between its marks, so its centre is a mean and needn't be a level. Weight in a distant band can pull a mark far out, and the centre too.", "Densities of states are of both spins, and are converged to about 5%, except beside narrow peaks and in dips. Those at the Fermi level are averaged over about 0.1 eV, so beside a steep edge they take in its tail.", "The rest of the states lies in shells that aren't named, such as most elements' outer s, or in no orbital, as between the atoms. Most metals' empty p shells aren't projected on, so their neighbours' counts and shares take in part of that weight.", "The d shell of La is wide enough to take in part of the neighbours' states, so its weight in the filled states and at the Fermi level can be too high.", "The f shell of La is empty in the free atom, so its count is mixed in from other states, and its weight in the filled states and at the Fermi level depends much on the projection."], "structure": {"cell": {"a": 17.275, "b": 5.638, "c": 9.17, "beta": 108.24}, "sites": [["La", "2a", 0, 0, 0], ["La", "2a", 0.0986, 0, 0.6678], ["La", "2a", 0.2069, 0, 0.3538], ["La", "2a", 0.3097, 0, 0.0058], ["La", "2a", 0.4292, 0, 0.6788], ["La", "2a", 0.5368, 0, 0.3224], ["La", "2a", 0.7743, 0, 0.6955], ["La", "2a", 0.8834, 0, 0.342], ["Ru", "2a", 0.0557, 0, 0.3069], ["Ru", "2a", 0.2588, 0, 0.723], ["Ru", "2a", 0.9531, 0, 0.7131], ["Rh", "2a", 0.3634, 0, 0.3199]], "relaxed_in": "r²SCAN", "starting_structure": "a calculated one from the Alexandria database"}, "values": {"filled_shells": {"La 5d": {"electrons_per_atom": 2.0, "centre_eV": -1.82, "lower_mark_eV": -3.2, "upper_mark_eV": -0.3}, "La 4f": {"electrons_per_atom": 0.2, "centre_eV": -1.95, "lower_mark_eV": -2.8, "upper_mark_eV": -0.5}, "Ru 4d": {"electrons_per_atom": 7.4, "centre_eV": -2.4, "lower_mark_eV": -3.1, "upper_mark_eV": -1.6}, "Rh 4d": {"electrons_per_atom": 8.3, "centre_eV": -2.85, "lower_mark_eV": -3.3, "upper_mark_eV": -2.1}}, "states_at_the_fermi_level_per_eV_per_atom": 0.74, "mean_states_per_eV_per_atom_in_ranges_from_the_fermi_level": {"−1.5 to 0 eV": 0.75, "−0.3 to 0 eV": 0.68, "0 to 0.3 eV": 0.68, "0 to 1.5 eV": 1.25}, "shares_at_the_fermi_level_percent": {"La 5d": 69, "La 4f": 5, "Ru 4d": 5, "Rh 4d": 1, "the rest": 20}, "states_at_the_fermi_level_per_eV_per_atom_of_its_element": {"La 5d": 0.76, "La 4f": 0.057, "Ru 4d": 0.15, "Rh 4d": 0.11}}, "ground_state": {"method": "r²SCAN", "program": "our DFT code", "energy_above_hull_meV_per_atom": 84, "magnetic_order": "none"}, "notes_on_the_results": {"notes": ["Within 1.5 eV of the Fermi level the density of states, per eV and atom and averaged over about 0.1 eV, is highest (1.79) at the upper end of that range. Within 1.5 eV of the Fermi level it is lowest (0.58) at the lower end of that range."]}, "run_times": {"this_property": ["Our DFT code, r²SCAN single point with density of states (12 atoms, 196 k-points, 1,352-point k-mesh for the density of states): 7.7 min on 16 vCPUs (Intel Xeon)."]}}